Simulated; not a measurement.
{"formula": "Cr4SbSe8", "space_group": "R-3m", "property": "Bader charges", "method": {"name": "r²SCAN, with Bader's analysis of the density", "program": "our DFT code", "known_error": "In our tests on over 100 crystals, our DFT code's and VASP's mean charges of an element differed by 0.01 e in the median, and by about 0.3 e at most, in perchlorates, where our DFT code's match a calculation with all the electrons."}, "notes": ["A Bader charge is not an oxidation state: in a salt it's usually smaller, and in an alloy it also counts how the atoms share the space.", "Our own script averages the atoms' charges, and gives any maximum of the density on a bond between two like atoms of a non-metal or metalloid to those atoms.", "Electrons between the atoms, as in an electride, count as an atom's unless the density has a maximum there.", "The values leave out spin–orbit coupling.", "The remaining notes are on the crystal's structure and ground state.", "Without a U, r²SCAN can turn an insulating sulfide or selenide with moments into a metal, as r²SCAN did GaV₄S₈ in our tests, though most such metals had no gap in HSE06 either.", "r²SCAN can give a metal moments that are too large, or that the real one lacks, and can choose the wrong order."], "values": {"mean_charges_e": {"Cr": 1.23, "Sb": 1.18, "Se": -0.76}, "mean_basin_volumes_Å3": {"Cr": 10.6, "Sb": 21.5, "Se": 29.7}}, "structure": {"cell": {"a": 7.274, "c": 19.778}, "sites": [["Cr", "3a", 0, 0, 0], ["Cr", "9e", 0.5, 0, 0], ["Sb", "3b", 0, 0, 0.5], ["Se", "6c", 0, 0, 0.2609], ["Se", "18h", 0.1658, 0.8342, 0.5945]], "relaxed_in": "r²SCAN", "starting_structure": "a calculated one from the Alexandria database"}, "ground_state": {"method": "r²SCAN", "program": "our DFT code", "energy_above_hull_meV_per_atom": 72, "magnetic_order": "ferromagnetic"}, "run_times": {"this_property": ["Our DFT code, r²SCAN single point with Bader charges (13 atoms, 400 k-points, spin-polarised): 68 s on 16 vCPUs (Intel Xeon)."]}}